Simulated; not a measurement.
{"formula": "MgMn2S4", "space_group": "P2/m", "property": "lattice thermal conductivity", "of": {"temperature_K": 600}, "method": {"name": "the phonons' Boltzmann equation with three-phonon, four-phonon and isotope scattering but none by spins, and wave-like tunnelling between branches, on forces from r²SCAN", "program": "The DFT code, phono3py 4.13 and FourPhonon 1.3, with our own scripts for the force constants", "known_error": "In our tests near 300 K, some in PBEsol, crystals that were too anharmonic for this method or had imaginary modes came out at 0.3 to 4 times the measured value."}, "notes": ["The crystal is taken as perfectly ordered, and any mixing of its elements on one kind of site, as in a solid solution, would usually lower the conductivity, and greatly if their masses differ widely.", "An element's sites are numbered in the order in which the structure lists them.", "Wavevectors q are in the reciprocal axes of the conventional cell.", "The remaining notes are on the crystal's structure and ground state.", "r²SCAN can choose the wrong magnetic order, or give one to a crystal that really has none."], "caution": "Some of these results are doubtful; see the notes after them.", "structure": {"cell": {"a": 6.032, "b": 3.404, "c": 6.354, "beta": 91.73}, "sites": [["Mg", "1a", 0, 0, 0], ["Mn", "1d", 0.5, 0, 0], ["Mn", "1f", 0, 0.5, 0.5], ["S", "2m", 0.205, 0, 0.6658], ["S", "2n", 0.2886, 0.5, 0.1599]], "relaxed_in": "r²SCAN", "starting_structure": "a calculated one from the Materials Project"}, "values": {"conductivity_W_per_m_K": null}, "ground_state": {"method": "r²SCAN", "program": "dft", "energy_above_hull_meV_per_atom": 77, "magnetic_order": "antiferromagnetic"}, "notes_on_the_results": {"notes": ["The conductivity isn't settled, since at 600 K the calculated widths of its phonons are on average 18.3% of their frequencies, counting none as over 100%, and we trust this perturbation theory only up to 8%. Without four-phonon scattering, whose calculated rates are unsure once they are so high, the mean width would be 8.4%. The fitted force constants give no imaginary phonon.", "The solution itself came to 0.68 W/(m K), as a mean over directions. That and the figures below may be far off, and count as no values. In our tests, crystals that were too anharmonic mostly came out at 0.4 to 0.9 times their measured conductivities, but CuI at 4 times. The force constants were fitted to the forces in 100 randomly displaced supercells, with Born charges found by perturbation theory with PBEsol+U, on the crystal as relaxed in that, with a U of 3.9 eV on Mn.", "By direction, the solution came to 0.46 W/(m K) along a, 1.14 along b and 0.45 along c.", "The forces are those of the antiferromagnetic state that was calculated, at 0 K. Its spins then have less symmetry than the crystal, so the fit averages the force constants over their domains, and misses the harmonic forces by 2.0%. Heat that the spins carry is left out, and so is their scattering of phonons. That scattering would lower the lattice's part, above all where the spins are disordered. In our test at 300 K, MnF₂, MnO and MnTe, and NiO and Fe₂O₃ with a U, came out at 0.7 to 1.4 times their measured conductivities, but Cr₂O₃ at 3.4 times.", "The heat capacity is 2.16 MJ/(m³ K). In displacements as large as classical thermal motion's, the cubic forces are 27% of the harmonic ones. The strongest bonds set that figure, which says little of a loosely held atom. Over all the modes, most of which carry little heat, the phonons' widths are on average 18.3% of their frequencies, and would be 8.4% without four-phonon scattering. Four-phonon collisions make 34% of the scattering of those that carry the heat.", "Half of the heat is carried by phonons below 133 cm⁻¹, and nine tenths below 296, in a spectrum that reaches 380. Half is carried by free paths of over 0.69 nm, in modes that hold 7.2% of the heat capacity. Half is carried by phonons that are faster than 2.0 km/s, and half by those that live longer than 0.37 ps. These medians follow whichever modes still carry the heat, so more scattering can raise them. Those figures are of the mean over directions. In the worst one, half of the heat is carried by modes that hold 0.05% of the heat capacity, and the carriers' velocities have a median component that way of 2.4 km/s, and their lifetimes a median of 1.8 ps. In the best, those are 6.9%, 1.8 km/s and 0.34 ps.", "By frequency, in steps of 50 cm⁻¹ from zero, the shares of the heat are 16, 14, 29, 13, 6, 13 and 8%, with 2% above 350. By branch, counted from the lowest at each wavevector, the first 6 carry 3, 14, 9, 10, 11 and 12%, and the other 15 together 42%.", "These are the 8 modes with the largest shares of the heat on this mesh of 1,683 wavevectors, each with its number of equivalent wavevectors, its frequency, speed and lifetime, and their joint share: branch 2 at q = (0, 0, 1/9), ×2, 20 cm⁻¹, 3.4 km/s, 34 ps, 7.7%; branch 2 at q = (1/11, 0, 1/9), ×2, 28 cm⁻¹, 3.5 km/s, 7.0 ps, 1.4%; branch 1 at q = (0, 1/17, 0), ×2, 18 cm⁻¹, 2.9 km/s, 4.5 ps, 0.7%; branch 4 at q = (1/11, 1/17, 1/9), ×4, 56 cm⁻¹, 5.4 km/s, 0.88 ps, 0.7%; branch 3 at q = (0, 0, 1/9), ×2, 27 cm⁻¹, 4.3 km/s, 1.6 ps, 0.6%; branch 2 at q = (0, 1/17, 1/9), ×4, 26 cm⁻¹, 2.9 km/s, 2.0 ps, 0.6%; branch 2 at q = (1/11, 0, −1/9), ×2, 25 cm⁻¹, 3.3 km/s, 3.2 ps, 0.6%; branch 2 at q = (0, 0, 2/9), ×2, 39 cm⁻¹, 3.1 km/s, 3.4 ps, 0.4%. The modes nearest Γ also stand for the longer waves that the mesh misses, so their shares, and those of the lowest frequencies, depend on the mesh. The four-phonon rates are sampled at random, so the lifetime and share of a mode that is scattered mostly that way can be far off.", "It would be 68% higher without four-phonon scattering, the same with one isotope of each element, and 1% lower by relaxation times, which treat every collision as resisting the flow. The rise without four-phonon scattering is more than those collisions' share suggests, partly since it rests on modes with little other scattering, which are sampled coarsely. Tunnelling between modes gives 44% of it, or 0.30 W/(m K), which is left out of the shares of the heat above. Our own correction for the longest sound waves, which phono3py's mesh samples poorly, gives 3% of the conductivity. In grains of 100 nm, whose walls scatter every phonon, it is 0.66 W/(m K), or 97% as much. That includes 0.30 W/(m K) of tunnelling, which was calculated again with the walls' scattering added to the modes' widths. Of the heat in those grains, tunnelling aside, half is carried below 139 cm⁻¹ and nine tenths below 299, and the lowest three branches carry 21%. With tunnelling, the conductivity within such a grain is 0.46 W/(m K) along a, 1.13 along b and 0.39 along c. Tunnelling isn't calculated again for the mean values without four-phonon scattering and with one isotope of each element, but is held at 0.30 W/(m K).", "By the fitted force constants, the lowest optical mode at Γ is 40 cm⁻¹, with 79% of its kinetic energy on Mn (60% on Mn2 and 20% on Mn1) and 16% on S (16% on S2); and the lowest mode of the waves that double the cell, at q = (1/2, 0, 0), is 14 cm⁻¹, with 73% of its kinetic energy on Mn (73% on Mn2) and 18% on S (11% on S1). Under 40 cm⁻¹ the fit can be off by tens of cm⁻¹, and can hide a weak instability. A mode can be low because its atoms are heavy, so these shares needn't show which atom is held most loosely.", "At 600 K its phonons are strongly damped. Heat then also shifts their frequencies, which is left out, and can change the value by a third or more.", "In its harmonic spectrum, by frozen waves, a mode at Γ or on the zone's boundary is too soft, beside the calculation's noise, to be sure of its frequency or that it's real.", "The remaining notes are on the crystal's structure and ground state.", "The crystal's relaxation began in space group Pm with 7 atoms in the primitive cell, and ended within 0.03 Å of the higher symmetry of space group P2/m.", "Another structure of this formula, one from the Materials Project in space group Imma, lies 35 meV per atom below the crystal.", "In its magnetic order, a distortion shifts atoms by up to 0.01 Å, which is averaged out in the structure that is given.", "Without a U, the gap in r²SCAN of a compound with moments on an open d shell can be several times too narrow."]}, "run_times": {"this_property": ["Drawing of randomly displaced supercells: 2 s on 4 vCPUs (AMD EPYC).", "r²SCAN single point, 104 runs (spin-polarised): from 14 s (42 atoms, 2×2×2 k-mesh) to 68 s (70 atoms, 9 k-points) on 16 vCPUs (Intel Xeon), summing to 56 min.", "PBEsol+U single point, 4 runs (14 atoms, spin-polarised): from 11 s (3×3×3 k-mesh, light settings) to 26 s (48 k-points) on 4 vCPUs (Intel Xeon), summing to 64 s.", "PBEsol+U single point (14 atoms, 6×6×6 k-mesh, spin-polarised): 32 s on 16 vCPUs (Intel Xeon).", "PBEsol+U search for the lowest filling of the orbitals, 2 runs (14 atoms, 12 k-points, spin-polarised, light settings): 8 to 18 s each on 4 vCPUs (Intel Xeon).", "PBEsol+U relaxation, 2 runs (14 atoms, spin-polarised): 26 s (180 k-points, 2 steps) and 32 s (80 k-points, 8 steps) on 16 vCPUs (Intel Xeon).", "PBEsol+U single point with band energies, 3 runs (14 atoms, 180 k-points, spin-polarised): from 31 s (bands at 45 k-points) to 63 s (bands at 259 k-points) on 16 vCPUs (Intel Xeon), summing to 2.2 min.", "PBEsol+U DFPT permittivity and Born charges with their ground state (14 atoms, 180 k-points, further k-points of its own for the field's response, spin-polarised): 4.5 min on 16 vCPUs (Intel Xeon).", "phono3py and FourPhonon, phonon Boltzmann transport with three-phonon scattering and randomly sampled four-phonon processes, after a fit of force constants to given forces (7 atoms, 1,683 three-phonon q-points): 8.1 min on 16 vCPUs (AMD EPYC).", "Together these used 19 vCPU-hours."]}}